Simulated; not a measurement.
{"series": "Crystals in P4/mmm with 1 Nb and 1 X in the primitive cell: Hall coefficients", "what_changes": "the element X, and at times its site or the structure's type", "about": "These values are gathered from the members' own records, and the series may have further members that aren't given here. A pair of members is compared in the methods that have both. The methods disagree on it if two put it in opposite orders, each by more than any stated margin, and it's otherwise too close to tell if one is within that margin. Signs are counted likewise. A percentage is null where the mean size is within the margin. Agreement between methods doesn't show that they're right.", "quantities": [{"quantity": "the mean weak-field Hall coefficient at 295 K, for equal mean free paths, in 1e-10 m³/C", "methods_and_checks": ["Plane-wave PAW DFT, on perfect crystals at zero pressure, some of which may really be disordered, or stable only at another pressure or temperature. The main method is r²SCAN. Every method takes the main one's 0 K lattice. The transport is semiclassical, and the scattering isn't calculated: all states are assumed to have equal paths. The mean is a third of the Hall tensor's trace, and is negative for electrons. Our Hall coefficients missed their lab check, which was fixed beforehand for equal paths. In 15 nonmagnetic compounds at room temperature, two of them silicides and none an aluminide, the main method's differed from the measured ones by a median 59%, with one sign wrong, and 5 of 14 elements' signs were wrong too. For equal times the compounds' differed by 57%, with no sign wrong. With the phonons' own scattering they differed by 39%, with no sign wrong, in the 14 that gave a value. Most of the measurements are of films or were read off figures, and three doubtful ones were left out. Other studies of three of our worst misses, which we looked for only afterwards, differ from those used by up to tenfold and lie nearer to ours, so these figures may overstate our errors up to twofold."], "members": [{"member": "NbRu (P4/mmm)", "note": "In HSE06 the program warned of a possible lower state, with a gap or unpaired spins, though true metals can get that warning too. None was searched for. Its lattice has imaginary harmonic phonons at 295 K in r²SCAN, PBEsol and RPBE, of up to 22i meV. Whether the real crystal keeps this structure wasn't calculated. In r²SCAN, PBEsol and RPBE the program warned that its phonons hadn't converged with their meshes. The mean Hall coefficient's sign depends on the scattering: r²SCAN's for equal paths is the opposite of that for equal times, and so may be wrong.", "r²SCAN": -0.465, "PBEsol": -0.451, "LAK": -0.488, "HSE06": -0.505, "r²SCAN with spin–orbit coupling": -0.477}, {"member": "NbRh (P4/mmm)", "note": "In HSE06 the program warned of a possible lower state, with a gap or unpaired spins, though true metals can get that warning too. None was searched for. Its lattice has imaginary harmonic phonons at 295 K in r²SCAN, PBEsol and RPBE, of up to 6.9i meV. Whether the real crystal keeps this structure wasn't calculated. In r²SCAN, PBEsol and RPBE the program warned that its phonons hadn't converged with their meshes.", "r²SCAN": 0.729, "PBEsol": 0.699, "LAK": 0.734, "HSE06": 0.756, "r²SCAN with spin–orbit coupling": 0.727}, {"member": "NbIr (P4/mmm)", "note": "In HSE06 the program warned of a possible lower state, with a gap or unpaired spins, though true metals can get that warning too. None was searched for. Its lattice has imaginary harmonic phonons at 295 K in r²SCAN, PBEsol and RPBE, of up to 9.5i meV. Whether the real crystal keeps this structure wasn't calculated. In r²SCAN and RPBE the program warned that its phonons hadn't converged with their meshes.", "r²SCAN": 0.71, "PBEsol": 0.686, "LAK": 0.721, "HSE06": 0.722, "r²SCAN with spin–orbit coupling": 0.805}], "agreement": {"margin": 0.05, "all methods": {"on_each_member's_sign": {"agree": 3, "disagree": 0}, "on_each_pair's_order": {"agree": 2, "disagree": 0, "too_close_to_tell": 1}}, "PBEsol against r²SCAN": {"on_each_member's_sign": {"agree": 3, "disagree": 0}, "on_each_pair's_order": {"agree": 2, "disagree": 0, "too_close_to_tell": 1}, "mean_difference": -0.0133, "mean_absolute_difference_as_percent_of_the_mean_size": 3.6, "mean_absolute_difference_in_changes_between_members_as_percent_of_their_mean_size": 3.7}, "LAK against r²SCAN": {"on_each_member's_sign": {"agree": 3, "disagree": 0}, "on_each_pair's_order": {"agree": 2, "disagree": 0, "too_close_to_tell": 1}, "mean_difference": -0.00233, "mean_absolute_difference_as_percent_of_the_mean_size": 2.0, "mean_absolute_difference_in_changes_between_members_as_percent_of_their_mean_size": 2.8}, "HSE06 against r²SCAN": {"on_each_member's_sign": {"agree": 3, "disagree": 0}, "on_each_pair's_order": {"agree": 2, "disagree": 0, "too_close_to_tell": 1}, "mean_difference": -0.000333, "mean_absolute_difference_as_percent_of_the_mean_size": 4.1, "mean_absolute_difference_in_changes_between_members_as_percent_of_their_mean_size": 5.6}, "r²SCAN with spin–orbit coupling against r²SCAN": {"on_each_member's_sign": {"agree": 3, "disagree": 0}, "on_each_pair's_order": {"agree": 2, "disagree": 0, "too_close_to_tell": 1}, "mean_difference": 0.027, "mean_absolute_difference_as_percent_of_the_mean_size": 5.7, "mean_absolute_difference_in_changes_between_members_as_percent_of_their_mean_size": 9.0}}}, {"quantity": "the mean weak-field Hall coefficient at 295 K, for equal relaxation times, in 1e-10 m³/C", "methods_and_checks": ["Plane-wave PAW DFT, on perfect crystals at zero pressure, some of which may really be disordered, or stable only at another pressure or temperature. The main method is r²SCAN. Every method takes the main one's 0 K lattice. The transport is semiclassical, and the scattering isn't calculated: all states are assumed to have equal times. The mean is a third of the Hall tensor's trace, and is negative for electrons. Our Hall coefficients missed their lab check, which was fixed beforehand for equal paths. In 15 nonmagnetic compounds at room temperature, two of them silicides and none an aluminide, the main method's differed from the measured ones by a median 59%, with one sign wrong, and 5 of 14 elements' signs were wrong too. For equal times the compounds' differed by 57%, with no sign wrong. With the phonons' own scattering they differed by 39%, with no sign wrong, in the 14 that gave a value. Most of the measurements are of films or were read off figures, and three doubtful ones were left out. Other studies of three of our worst misses, which we looked for only afterwards, differ from those used by up to tenfold and lie nearer to ours, so these figures may overstate our errors up to twofold."], "members": [{"member": "NbRu (P4/mmm)", "note": "In HSE06 the program warned of a possible lower state, with a gap or unpaired spins, though true metals can get that warning too. None was searched for. Its lattice has imaginary harmonic phonons at 295 K in r²SCAN, PBEsol and RPBE, of up to 22i meV. Whether the real crystal keeps this structure wasn't calculated. In r²SCAN, PBEsol and RPBE the program warned that its phonons hadn't converged with their meshes. The mean Hall coefficient's sign depends on the scattering: r²SCAN's for equal paths is the opposite of that for equal times, and so may be wrong.", "r²SCAN": 0.494, "PBEsol": 0.554, "LAK": 0.387, "HSE06": 0.29, "r²SCAN with spin–orbit coupling": 0.496}, {"member": "NbRh (P4/mmm)", "note": "In HSE06 the program warned of a possible lower state, with a gap or unpaired spins, though true metals can get that warning too. None was searched for. Its lattice has imaginary harmonic phonons at 295 K in r²SCAN, PBEsol and RPBE, of up to 6.9i meV. Whether the real crystal keeps this structure wasn't calculated. In r²SCAN, PBEsol and RPBE the program warned that its phonons hadn't converged with their meshes.", "r²SCAN": 1.28, "PBEsol": 1.27, "LAK": 1.27, "HSE06": 1.25, "r²SCAN with spin–orbit coupling": 1.27}, {"member": "NbIr (P4/mmm)", "note": "In HSE06 the program warned of a possible lower state, with a gap or unpaired spins, though true metals can get that warning too. None was searched for. Its lattice has imaginary harmonic phonons at 295 K in r²SCAN, PBEsol and RPBE, of up to 9.5i meV. Whether the real crystal keeps this structure wasn't calculated. In r²SCAN and RPBE the program warned that its phonons hadn't converged with their meshes.", "r²SCAN": 1.34, "PBEsol": 1.33, "LAK": 1.32, "HSE06": 1.27, "r²SCAN with spin–orbit coupling": 1.37}], "agreement": {"margin": 0.05, "all methods": {"on_each_member's_sign": {"agree": 3, "disagree": 0}, "on_each_pair's_order": {"agree": 2, "disagree": 0, "too_close_to_tell": 1}}, "PBEsol against r²SCAN": {"on_each_member's_sign": {"agree": 3, "disagree": 0}, "on_each_pair's_order": {"agree": 3, "disagree": 0}, "mean_difference": 0.0133, "mean_absolute_difference_as_percent_of_the_mean_size": 2.6, "mean_absolute_difference_in_changes_between_members_as_percent_of_their_mean_size": 8.3}, "LAK against r²SCAN": {"on_each_member's_sign": {"agree": 3, "disagree": 0}, "on_each_pair's_order": {"agree": 2, "disagree": 0, "too_close_to_tell": 1}, "mean_difference": -0.0457, "mean_absolute_difference_as_percent_of_the_mean_size": 4.4, "mean_absolute_difference_in_changes_between_members_as_percent_of_their_mean_size": 11.5}, "HSE06 against r²SCAN": {"on_each_member's_sign": {"agree": 3, "disagree": 0}, "on_each_pair's_order": {"agree": 2, "disagree": 0, "too_close_to_tell": 1}, "mean_difference": -0.101, "mean_absolute_difference_as_percent_of_the_mean_size": 9.8, "mean_absolute_difference_in_changes_between_members_as_percent_of_their_mean_size": 20.6}, "r²SCAN with spin–orbit coupling against r²SCAN": {"on_each_member's_sign": {"agree": 3, "disagree": 0}, "on_each_pair's_order": {"agree": 3, "disagree": 0}, "mean_difference": 0.00733, "mean_absolute_difference_as_percent_of_the_mean_size": 1.3, "mean_absolute_difference_in_changes_between_members_as_percent_of_their_mean_size": 4.7}}}, {"quantity": "the transverse magnetoresistance at 295 K, in 10 T and for a path of 10 nm, in %", "methods_and_checks": ["Plane-wave PAW DFT, on perfect crystals at zero pressure, some of which may really be disordered, or stable only at another pressure or temperature. The main method is r²SCAN. Every method takes the main one's 0 K lattice. The transport is semiclassical, and the scattering isn't calculated: all states are assumed to have equal paths. It's a mean over three axes at right angles, and has no lab check."], "members": [{"member": "NbRu (P4/mmm)", "note": "In HSE06 the program warned of a possible lower state, with a gap or unpaired spins, though true metals can get that warning too. None was searched for. Its lattice has imaginary harmonic phonons at 295 K in r²SCAN, PBEsol and RPBE, of up to 22i meV. Whether the real crystal keeps this structure wasn't calculated. In r²SCAN, PBEsol and RPBE the program warned that its phonons hadn't converged with their meshes.", "r²SCAN": 0.44, "PBEsol": 0.52, "LAK": 0.39, "HSE06": 0.36, "r²SCAN with spin–orbit coupling": 0.4}, {"member": "NbRh (P4/mmm)", "note": "In HSE06 the program warned of a possible lower state, with a gap or unpaired spins, though true metals can get that warning too. None was searched for. Its lattice has imaginary harmonic phonons at 295 K in r²SCAN, PBEsol and RPBE, of up to 6.9i meV. Whether the real crystal keeps this structure wasn't calculated. In r²SCAN, PBEsol and RPBE the program warned that its phonons hadn't converged with their meshes.", "r²SCAN": 0.42, "PBEsol": 0.46, "LAK": 0.39, "HSE06": 0.37, "r²SCAN with spin–orbit coupling": 0.39}, {"member": "NbIr (P4/mmm)", "note": "In HSE06 the program warned of a possible lower state, with a gap or unpaired spins, though true metals can get that warning too. None was searched for. Its lattice has imaginary harmonic phonons at 295 K in r²SCAN, PBEsol and RPBE, of up to 9.5i meV. Whether the real crystal keeps this structure wasn't calculated. In r²SCAN and RPBE the program warned that its phonons hadn't converged with their meshes.", "r²SCAN": 0.41, "PBEsol": 0.42, "LAK": 0.41, "HSE06": 0.4, "r²SCAN with spin–orbit coupling": 0.42}], "agreement": {"margin": 0.01, "all methods": {"on_each_member's_sign": {"agree": 3, "disagree": 0}, "on_each_pair's_order": {"agree": 0, "disagree": 2, "too_close_to_tell": 1}}, "PBEsol against r²SCAN": {"on_each_member's_sign": {"agree": 3, "disagree": 0}, "on_each_pair's_order": {"agree": 2, "disagree": 0, "too_close_to_tell": 1}, "mean_difference": 0.0433, "mean_absolute_difference_as_percent_of_the_mean_size": 10.2, "mean_absolute_difference_in_changes_between_members_as_percent_of_their_mean_size": 233.3}, "LAK against r²SCAN": {"on_each_member's_sign": {"agree": 3, "disagree": 0}, "on_each_pair's_order": {"agree": 0, "disagree": 1, "too_close_to_tell": 2}, "mean_difference": -0.0267, "mean_absolute_difference_as_percent_of_the_mean_size": 6.3, "mean_absolute_difference_in_changes_between_members_as_percent_of_their_mean_size": 166.7}, "HSE06 against r²SCAN": {"on_each_member's_sign": {"agree": 3, "disagree": 0}, "on_each_pair's_order": {"agree": 0, "disagree": 1, "too_close_to_tell": 2}, "mean_difference": -0.0467, "mean_absolute_difference_as_percent_of_the_mean_size": 11.0, "mean_absolute_difference_in_changes_between_members_as_percent_of_their_mean_size": 233.3}, "r²SCAN with spin–orbit coupling against r²SCAN": {"on_each_member's_sign": {"agree": 3, "disagree": 0}, "on_each_pair's_order": {"agree": 0, "disagree": 1, "too_close_to_tell": 2}, "mean_difference": -0.02, "mean_absolute_difference_as_percent_of_the_mean_size": 6.3, "mean_absolute_difference_in_changes_between_members_as_percent_of_their_mean_size": 166.7}}}]}